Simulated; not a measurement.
{"formula": "Li2Si2O5", "space_group": "Pbcn", "property": "lattice thermal conductivity", "of": {"temperature_K": 600}, "method": {"name": "the phonons' Boltzmann equation with three-phonon, four-phonon and isotope scattering, and wave-like tunnelling between branches, on forces from r²SCAN", "program": "The DFT code, phono3py 4.13 and FourPhonon 1.3, with our own scripts for the force constants", "known_error": "In our test of r²SCAN near 300 K on 44 crystals that are bonded in three dimensions, it lay typically 13% above single crystals' measured values and 50% above polycrystals', and one in ten was off by a factor of 2."}, "notes": ["The conductivity is a mean over directions, for the perfect lattice as it is at 0 K, whether or not that survives to this temperature.", "The force constants were fitted to the forces in 40 randomly displaced supercells, with Born charges found by perturbation theory with r²SCAN.", "The strongest bonds set the cubic forces' share, which says little of a loosely held atom.", "The carriers' medians are weighted by the heat that each mode carries, and that of the free path needn't be the product of the other two. These medians follow whichever modes still carry the heat, so more scattering can raise them.", "Branches are counted from the lowest at each wavevector.", "The phonons' mesh has 147 wavevectors, and a listed mode's share of the heat is that of all its equivalent wavevectors together. The modes nearest Γ also stand for the longer waves that the mesh misses, so their shares, and those of the lowest frequencies, depend on the mesh. The four-phonon rates are sampled at random, so the lifetime and share of a mode that is scattered mostly that way can be far off.", "Tunnelling between branches is in the conductivity, and is left out of the shares of the heat and of the medians.", "An element's sites are numbered in the order in which the structure lists them.", "Wavevectors q are in the reciprocal axes of the conventional cell.", "The remaining notes are on the crystal's structure and ground state.", "The gap in r²SCAN is typically 20 to 30% too narrow, by our tests."], "values": {"conductivity_W_per_m_K": 4.1, "conductivity_by_axis_W_per_m_K": {"a": 3.9, "b": 4.7, "c": 3.6}, "isotopically_pure_conductivity_W_per_m_K": 4.1, "conductivity_in_100_nm_grains_W_per_m_K": 3.3, "conductivity_by_axis_within_one_100_nm_grain_W_per_m_K": {"a": 3.1, "b": 3.9, "c": 3.0}, "frequency_below_which_heat_is_carried_in_100_nm_grains_cm-1": {"50%": 103, "90%": 436}, "percent_of_heat_by_the_lowest_three_branches_in_100_nm_grains": 43, "lattice_thermal_diffusivity_mm2_per_s": 1.3, "isochoric_heat_capacity_MJ_per_m3_K": 3.23, "heat_carriers": {"median_free_path_nm": 14, "median_speed_km_per_s": 3.8, "median_lifetime_ps": 3.5, "percent_of_heat_capacity_that_carries_half_the_heat": 0.47}, "frequency_below_which_heat_is_carried_cm-1": {"50%": 80, "90%": 334}, "percent_of_heat_by_frequency_cm-1": {"0 to 100": 60, "100 to 200": 18, "200 to 300": 10, "300 to 400": 4, "400 to 500": 1, "500 to 600": 1, "600 to 700": 1, "over 700": 5}, "percent_of_heat_by_branch": {"1": 18, "2": 28, "3": 9, "4": 2, "5": 2, "6": 5, "7 to 108": 36}, "modes_that_carry_the_most_heat": [{"branch": 2, "at": "q = (1/7, 0, 0)", "equivalent_wavevectors": 2, "frequency_cm-1": 45, "speed_km_per_s": 5.2, "lifetime_ps": 27, "percent_of_heat": 6.0}, {"branch": 2, "at": "q = (0, 0, 1/3)", "equivalent_wavevectors": 2, "frequency_cm-1": 32, "speed_km_per_s": 4.2, "lifetime_ps": 36, "percent_of_heat": 4.8}, {"branch": 2, "at": "q = (1/7, 0, 1/3)", "equivalent_wavevectors": 4, "frequency_cm-1": 53, "speed_km_per_s": 4.4, "lifetime_ps": 14, "percent_of_heat": 3.8}, {"branch": 1, "at": "q = (0, 1/7, 0)", "equivalent_wavevectors": 2, "frequency_cm-1": 42, "speed_km_per_s": 4.1, "lifetime_ps": 21, "percent_of_heat": 3.6}, {"branch": 3, "at": "q = (0, 1/7, 0)", "equivalent_wavevectors": 2, "frequency_cm-1": 73, "speed_km_per_s": 6.9, "lifetime_ps": 7.1, "percent_of_heat": 3.5}, {"branch": 2, "at": "q = (1/7, 1/7, 1/3)", "equivalent_wavevectors": 8, "frequency_cm-1": 71, "speed_km_per_s": 4.4, "lifetime_ps": 6.4, "percent_of_heat": 3.4}, {"branch": 2, "at": "q = (0, 1/7, 1/3)", "equivalent_wavevectors": 4, "frequency_cm-1": 59, "speed_km_per_s": 4.7, "lifetime_ps": 9.6, "percent_of_heat": 3.3}, {"branch": 2, "at": "q = (0, 1/7, 0)", "equivalent_wavevectors": 2, "frequency_cm-1": 52, "speed_km_per_s": 5.1, "lifetime_ps": 12, "percent_of_heat": 3.3}], "heat_capacity_weighted_anharmonic_linewidth_percent_of_frequency": 4.0, "that_linewidth_without_four_phonon_scattering_percent": 2.7, "cubic_forces_at_classical_thermal_displacements_percent_of_harmonic": 20, "four_phonon_percent_of_heat_carrying_phonons_scattering": 24, "tunnelling_percent_of_conductivity": 25}, "structure": {"cell": {"a": 5.66, "b": 4.789, "c": 14.639}, "sites": [["Li", "8d", 0.0983, 0.192, 0.0509], ["Si", "8d", 0.0937, 0.3072, 0.8519], ["O", "4c", 0, 0.7568, 0.25], ["O", "8d", 0.0763, 0.2111, 0.5681], ["O", "8d", 0.1495, 0.3561, 0.3614]], "relaxed_in": "r²SCAN", "starting_structure": "a measured one from the Crystallography Open Database"}, "ground_state": {"method": "r²SCAN", "program": "dft", "energy_above_hull_meV_per_atom": 2, "magnetic_order": "none"}, "notes_on_the_results": {"notes": ["The conductivity would be 29% higher without four-phonon scattering, and unchanged in the relaxation-time approximation.", "Our own correction for the longest sound waves, which phono3py's mesh samples poorly, gives 14% of the conductivity.", "The grains' walls are taken to scatter every phonon. The conductivity in grains includes 1.0 W/(m K) of tunnelling, which was calculated again with the walls' scattering added to the modes' widths. The values by axis within one grain include tunnelling.", "Tunnelling isn't calculated again for the mean values without four-phonon scattering and with one isotope of each element, but is held at 1.0 W/(m K).", "By the fitted force constants, the lowest optical mode at Γ is 68 cm⁻¹, moving the atoms mostly along a, with 57% of its kinetic energy on O (22% on O1 and 21% on O3) and 39% on Si; and the lowest mode of the waves that double the cell, at q = (0, 0, 1/2), is 44 cm⁻¹, moving the atoms mostly along a, with 54% of its kinetic energy on O (21% on O3 and 19% on O2) and 38% on Si. A mode can be low because its atoms are heavy, so these shares needn't show which atom is held most loosely.", "A separate calculation of its harmonic spectrum, by frozen waves, found no imaginary mode at its own wavevectors."]}, "run_times": {"this_property": ["Drawing of randomly displaced supercells: 3 s on 4 vCPUs (AMD EPYC).", "r²SCAN single point, 44 runs: from 8 s (144 atoms, 2 k-points) to 31 s (180 atoms, 6 k-points) on 16 vCPUs (AMD EPYC), summing to 11 min.", "r²SCAN DFPT permittivity and Born charges with their ground state (36 atoms, 24 k-points, further k-points of its own for the field's response): 20 s on 16 vCPUs (AMD EPYC).", "phono3py and FourPhonon, phonon Boltzmann transport with three-phonon scattering and randomly sampled four-phonon processes, after a fit of force constants to given forces (36 atoms, 147 three-phonon q-points): 8.2 min on 16 vCPUs (AMD EPYC).", "Together these used 5.2 vCPU-hours."]}}